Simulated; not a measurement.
{"series": "The hop of an interstitial Hf in crystals with a gap, at the charge +1", "what_changes": "the host", "about": "These values are gathered from the members' own records, and the series may have further members that aren't given here. A pair of members is compared in the methods that have both. The methods disagree on it if two put it in opposite orders, each by more than any stated margin, and it's otherwise too close to tell if one is within that margin. Signs are counted likewise. A percentage is null where the mean size is within the margin. Agreement between methods doesn't show that they're right.", "quantities": [{"quantity": "the migration volume, in Å³", "methods_and_checks": ["Plane-wave PAW DFT, from supercells' stresses, with each method on its own lattice. This kind missed its check against measurements. The main methods missed five measured migration volumes, all small, by 93% of their mean size on average. Only one was in a host with a gap, germanium, where r²SCAN has the right sign but over twice the size. No saddle's anisotropy was checked. A migration volume can depend on the supercell's size, mostly in oxides and Ge. In r²SCAN a larger supercell changed 13 of 77 migration volumes by over 10% and 0.5 Å³, with a median of 19% among those. Ten of them were among the 32 in oxides, and two among the five in Ge."], "members": [{"member": "SiGe ordered as zinc blende", "note": "By the search, a change of spin on the way could lower the barrier.", "r²SCAN": 11.9, "HSE06": 12.1, "PBEsol": 11.8}, {"member": "silicon", "note": "By the search, a change of spin on the way could lower the barrier.", "r²SCAN": 9.4, "HSE06": 9.5, "PBEsol": 7.9}, {"member": "zinc-blende AlAs", "note": "By the search, a change of spin on the way could lower the barrier.", "r²SCAN": 3.2, "HSE06": 3.5, "PBEsol": 1.7}, {"member": "zinc-blende GaSb", "note": "By the search, a change of spin on the way could lower the barrier.", "r²SCAN": 19.5, "HSE06": 20.3, "PBEsol": 22.3}], "agreement": {"margin": 0.7, "all methods": {"on_each_member's_sign": {"agree": 4, "disagree": 0}, "on_each_pair's_order": {"agree": 6, "disagree": 0}}, "HSE06 against r²SCAN": {"on_each_member's_sign": {"agree": 4, "disagree": 0}, "on_each_pair's_order": {"agree": 6, "disagree": 0}, "mean_difference": 0.35, "mean_absolute_difference_as_percent_of_the_mean_size": 3.2, "mean_absolute_difference_in_changes_between_members_as_percent_of_their_mean_size": 4.3}, "PBEsol against r²SCAN": {"on_each_member's_sign": {"agree": 4, "disagree": 0}, "on_each_pair's_order": {"agree": 6, "disagree": 0}, "mean_difference": -0.075, "mean_absolute_difference_as_percent_of_the_mean_size": 13.4, "mean_absolute_difference_in_changes_between_members_as_percent_of_their_mean_size": 27.8}}}]}